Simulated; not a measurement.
{"reaction": "SnH2(NCMe) → SnH2 + MeCN", "what": "Loss of NCMe from (acetonitrile)dihydridotin as a neutral molecule, in the gas", "ligands": {"NCMe": "acetonitrile"}, "about": "Each species is calculated as one uncharged molecule in vacuum, in its lowest form found, whatever its form in a real solid, liquid or vapour. Molecules are chosen to fill series, and some have never been made.", "series": ["Loss of NCMe from MH2(NCMe) as a neutral molecule, in the gas", "Loss of L from SnH2L as a neutral molecule, in the gas"], "method": {"program": "The DFT code, in Gaussian basis sets, with all electrons and scalar relativity (X2C).", "structures": "Shapes, conformers and spins were searched with the learned potential OrbMol-v2. The lowest few of each spin were then relaxed in PBE0-D3(BJ), which also gave the harmonic vibrations. That used x2c-TZVPPall on C and H, and the energies' basis on other atoms.", "energies": "Single points on those structures, each with a search for lower electronic states, in x2c-TZVPPall (quadruple zeta from K on) with added diffuse functions, and with no counterpoise correction. Open shells are unrestricted, and so is a singlet where that lowers it. Each species has the spin that is lowest in ωB97M-V, which is the main method. ωB97M(2) is a double hybrid.", "CCSD(T)": "On restricted Hartree–Fock orbitals, in x2c-TZVPPall, plus MP2's change on going to x2c-QZVPPall with added diffuse functions. Hf to Hg instead have cc-pwCVTZ-PP and cc-pwCVQZ-PP, with core potentials. The valence is correlated, with any shells just under it, and the rest is frozen. It isn't extrapolated to a complete basis.", "thermal_terms": "An ideal gas at 1 bar, of rigid rotors with PBE0-D3(BJ)'s unscaled harmonic vibrations. The entropy of modes under about 100 cm⁻¹ is damped by Grimme's formula. Only one conformer counts, so entropies and free energies of floppy molecules are rough. All the methods share these terms, and the spin–orbit shift.", "charges_and_bond_orders": "Intrinsic charges and spin populations come from the DFT code's own form of intrinsic atomic orbitals, and bond orders are Wiberg–Mayer indices in similar orbitals.", "spin_orbit_coupling": "Its shift is that of self-consistent two-component PBE0, in a triple-zeta basis with spin–orbit core potentials on heavy atoms. A light degenerate radical has its first-order lowering instead, and a free F, Cl or Br atom has its hydride's shift plus that lowering (an atom's from the DFT code's built-in PBE atom)."}, "check_against_measurements": "This reaction counts as unchecked, as the check had too few cases like it. On 25 measured binding enthalpies of neutral ligands (mostly CO on transition metals, and amines and ethers on group 13), ωB97M-V is off by a mean of 13 kJ/mol (12%), and misses the marks that were set beforehand.", "check_of_the_search": "Of 139 random reactions that were searched again, with 2.5 times the effort and other random starts, 0 of 263 species and 2 of 32 saddles came out over 4 kJ/mol lower. The largest fall in a barrier was 41 kJ/mol (13%). The reaction enthalpies moved by a mean of 0.1 kJ/mol (0.04%). That leaves out 1 whose repeat hadn't ended.", "products_less_reactants": {"enthalpy_at_298_K_kJ_per_mol": {"ωB97M-V": 56.2, "PBE0-D3(BJ)": 61.9, "r²SCAN-D4": 67.4, "ωB97M(2)": 58.6, "CCSD(T)": 53.9}, "agreement": "The 5 values agree on its sign. They span 13 kJ/mol, or 24% of ωB97M-V's.", "its_parts_kJ_per_mol": {"ωB97M-V electronic energy": 64.4, "spin–orbit shift": -0.9, "PBE0-D3(BJ) zero-point energy": -8.1, "heating to 298 K": 0.8}, "PBE0-D3(BJ)_entropy_at_298_K_J_per_mol_K": 119, "ωB97M-V_Gibbs_energy_at_1_bar_kJ_per_mol": {"298 K": 21, "500 K": -6, "700 K": -31}, "D3(BJ)_dispersion's_part_of_PBE0's_value_kJ_per_mol": 5.2}, "the_broken_bond_in_PBE0-D3(BJ)": {"ligand": "NCMe", "distances_Å": {"Sn–N": 2.346}, "bond_order": 0.42, "relaxed_force_constant_N_per_m": 58, "ligand's_intrinsic_charge_e": 0.18, "ligand's_Bader_charge_e": 0.02, "electronic_energy_to_part_the_unrelaxed_fragments_kJ_per_mol": 70, "their_relaxation_afterwards_kJ_per_mol": {"the rest": 0, "the ligand": 0}}, "ceilings_on_the_rate": {"method": "A rough ceiling, as no path was searched: the equilibrium constant, times the rate at which the two products would rejoin if every collision of hard spheres 5 Å across did so, and at most kT/h. A barrier to rejoining, a change of spin or the need to line up makes the real rate lower, perhaps by powers of ten. It's the forward rate alone, in the high-pressure limit, so a small molecule at a reactor's pressure can be far slower, and a surface far faster. The rates aren't checked against measurements, and an error of 10 kJ/mol changes one 8-fold at 300 °C. The methods share their entropies, whose error can be tenfold too, and isn't in the spread.", "200 °C": {"log10_of_the_rate_per_s": {"ωB97M-V": 10.1, "PBE0-D3(BJ)": 9.4, "r²SCAN-D4": 8.8, "ωB97M(2)": 9.8, "CCSD(T)": 10.3}, "spread_across_methods_in_powers_of_ten": 1.5, "in_ωB97M-V": {"set_by": "the products' parting", "ΔH_kJ_per_mol": 54, "log10_of_the_prefactor_of_exp(−ΔH/RT)_per_s": 16.1}}, "300 °C": {"log10_of_the_rate_per_s": {"ωB97M-V": 11.2, "PBE0-D3(BJ)": 10.7, "r²SCAN-D4": 10.2, "ωB97M(2)": 11.0, "CCSD(T)": 11.4}, "spread_across_methods_in_powers_of_ten": 1.2, "in_ωB97M-V": {"set_by": "the products' parting", "ΔH_kJ_per_mol": 53, "log10_of_the_prefactor_of_exp(−ΔH/RT)_per_s": 16.0}}, "400 °C": {"log10_of_the_rate_per_s": {"ωB97M-V": 11.9, "PBE0-D3(BJ)": 11.5, "r²SCAN-D4": 11.1, "ωB97M(2)": 11.7, "CCSD(T)": 12.1}, "spread_across_methods_in_powers_of_ten": 1.0, "in_ωB97M-V": {"set_by": "the products' parting", "ΔH_kJ_per_mol": 51, "log10_of_the_prefactor_of_exp(−ΔH/RT)_per_s": 15.9}}}, "species": [{"species": "SnH2(NCMe)", "name": "(acetonitrile)dihydridotin", "formula": "C2H5NSn", "spin": "singlet", "starts_relaxed": {"by the learned potential": 48, "by DFT, until clearly higher": 1}, "in_PBE0-D3(BJ)": {"bonds_to_the_centre": [{"ligand": "H", "count": 2, "distances_Å": {"Sn–H": 1.774}, "bond_order": 0.95, "relaxed_force_constant_N_per_m": 170, "ligand's_intrinsic_charge_e": -0.17}, {"ligand": "NCMe", "count": 1, "distances_Å": {"Sn–N": 2.346}, "bond_order": 0.42, "relaxed_force_constant_N_per_m": 58, "ligand's_intrinsic_charge_e": 0.18}], "angles_degrees": {"H–Sn–H": [92], "H–Sn–N": [85]}, "centre's_charge_e": {"intrinsic": 0.17, "Bader": 0.83}, "dipole_moment_D": 7.04, "highest_filled_level_eV": -5.44, "orbital_gap_eV": 4.61, "zero_point_energy_kJ_per_mol": 152.7, "entropy_at_298_K_J_per_mol_K": 352, "strongest_harmonic_infrared_bands_[cm⁻¹,km/mol]": [[546, 100], [760, 79], [1458, 25], [1702, 908], [2411, 10]], "atoms_Å": "Sn 0.000 0.000 0.000; H -0.739 1.290 0.968; H 0.317 1.107 -1.350; C -4.451 -0.782 -1.959; C -3.158 -0.474 -1.397; N -2.132 -0.224 -0.953; H -4.616 -1.860 -1.946; H -5.231 -0.294 -1.374; H -4.500 -0.424 -2.988"}}, {"species": "SnH2", "name": "tin dihydride", "formula": "H2Sn", "spin": "singlet", "spins_tried": ["singlet", "triplet"], "starts_relaxed": {"by the learned potential": 18, "by DFT, until clearly higher": 6}, "in_PBE0-D3(BJ)": {"bonds_to_the_centre": [{"ligand": "H", "count": 2, "distances_Å": {"Sn–H": 1.774}, "bond_order": 0.97, "relaxed_force_constant_N_per_m": 176, "ligand's_intrinsic_charge_e": -0.16}], "angles_degrees": {"H–Sn–H": [91]}, "centre's_charge_e": {"intrinsic": 0.32, "Bader": 0.84}, "dipole_moment_D": 0.67, "highest_filled_level_eV": -6.62, "orbital_gap_eV": 3.63, "zero_point_energy_kJ_per_mol": 25.4, "entropy_at_298_K_J_per_mol_K": 230, "strongest_harmonic_infrared_bands_[cm⁻¹,km/mol]": [[786, 76], [1730, 846]], "atoms_Å": "Sn 0.000 0.000 0.000; H 1.169 0.105 -1.330; H 1.075 -1.102 0.882"}}, {"species": "MeCN", "name": "acetonitrile", "formula": "C2H3N", "smiles": "CC#N", "spin": "singlet"}], "run_times": ["search over shapes, conformers and spins, with the learned potential OrbMol-v2, 3 runs (3 to 9 atoms): 12 to 57 s each on 4 vCPUs (AMD EPYC).", "PBE0-D3(BJ) relaxations and vibrations, in the DFT code, 3 runs (3 to 9 atoms): 22 to 133 s each on 4 vCPUs (AMD EPYC).", "single points in four functionals, with PBE0's charges and bond orders, in the DFT code, 3 runs (3 to 9 atoms): 14 to 129 s each on 4 vCPUs (AMD EPYC).", "PBE0 single points without and with spin–orbit coupling, in the DFT code, 3 runs (3 to 9 atoms): 4 to 5 s each on 4 vCPUs (AMD EPYC).", "CCSD(T) in a triple-zeta basis, and MP2 in a quadruple-zeta one, in the DFT code (9 atoms): 32 s on 8 vCPUs (AMD EPYC).", "CCSD(T) in a triple-zeta basis, and MP2 in a quadruple-zeta one, in the DFT code, 2 runs (3 to 6 atoms): 6 s each on 4 vCPUs (AMD EPYC).", "PBE0-D3(BJ) single points of the two unrelaxed fragments, in the DFT code (3 atoms): 11 s on 4 vCPUs (AMD EPYC)."]}